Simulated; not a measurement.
{"formula": "CaLaAgZn", "space_group": "F-43m", "property": "plasma frequency and Fermi velocity", "method": {"name": "r²SCAN", "program": "The DFT code and BoltzTraP2 26.3.1", "known_error": "In our tests on 28 metals, its plasma frequencies missed the measured ones by 13% in the median and were mostly too high, most of all in the magnets Fe and FeSn, at 1.7 and 2.6 times the measured."}, "notes": ["BoltzTraP2 interpolated the bands from 455 irreducible k-points. The sums over the Fermi surface are at 300 K, without spin–orbit coupling. The plasma frequency is Drude's, unscreened. All electrons are taken to have one mean free path λ, which isn't calculated. Correlations that make electrons heavier are left out."], "values": {"plasma_frequency_eV": 3.84, "rms_fermi_velocity_1e5_m_per_s": 4.81, "resistivity_times_mean_free_path_1e-16_ohm_m2": 17.1}, "structure": {"cell": {"a": 7.458}, "sites": [["Ca", "4a", 0, 0, 0], ["La", "4b", 0.5, 0.5, 0.5], ["Ag", "4c", 0.25, 0.25, 0.25], ["Zn", "4d", 0.75, 0.75, 0.75]], "relaxed_in": "r²SCAN", "starting_structure": "a calculated one from the Alexandria database"}, "ground_state": {"method": "r²SCAN", "program": "dft", "energy_above_hull_meV_per_atom": 11, "magnetic_order": "none"}, "notes_on_the_results": {"notes": ["On their own k-mesh, these sums have 0.63 states per eV and atom at the Fermi level."]}, "run_times": {"this_property": ["r²SCAN single point with band energies, 7 runs (4 atoms, 432 k-points): from 8 s (bands at 35 k-points) to 26 s (bands at 320 k-points) on 4 vCPUs (AMD EPYC), summing to 1.9 min.", "BoltzTraP2, band interpolation and Boltzmann transport, 4 runs (4 atoms, 3 bands): from 4 s (73 irreducible k-points) to 10 s (455 irreducible k-points) on 4 vCPUs (AMD EPYC), summing to 26 s.", "Together these used 9.4 vCPU-minutes."]}}